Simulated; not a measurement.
{"formula": "WRu2", "space_group": "C2/m", "property": "optical response and colour of a metal", "method": {"name": "r²SCAN", "program": "dft", "known_error": "In our tests on 21 metals, its reflectance near 633 nm missed the measured one by 4 percentage points in the median, but by 19 to 28 in copper, TiN and AuAl₂, and in an earlier test by 38 in VN."}, "notes": ["The spectrum is that of independent particles, without local fields or spin–orbit coupling. The free electrons' damping isn't calculated, but taken as 0.1 eV. The transitions between bands are smeared by 0.1 eV, and their lifetimes, which would smooth peaks and dips, are left out.", "A reflectance is a flat surface's at normal incidence, and the colour is that of its mirror reflection in daylight. They and ε are means over polarisations. The film is free-standing and has that mean ε, and the sunlight is AM1.5G. The sphere is far smaller than the wavelength, and a value for a range is a mean over photon energy.", "The lowest plasmon is taken as the first energy at which ε₁ rises through zero with an ε₂ under 2, or under 5 if that zero is sharp. The strongest peak of energy loss can lie far higher. Over 8 eV ε₁ often grazes zero, so the plasmon can be many eV wide, and another zero could have counted. Its energy hasn't been tested against measurement."], "values": {"unscreened_plasma_energy_of_free_electrons_eV": 5.5, "least_unscreened_plasma_energy_over_polarisations_eV": 4.6, "polarisation_of_plasmon_and_onset": "in the direction in which the crystal conducts best", "lowest_plasmon_eV": 10.82, "interband_onset_eV": null, "reflectance_percent": {"450 nm": 63, "550 nm": 67, "633 nm": 65, "650 nm": 65}, "permittivity_at_633_nm": {"ε1": 0.77, "ε2": 44}, "interband_ε2": {"0.5 eV": 78, "0.75 eV": 76, "1 eV": 62, "1.25 eV": 53, "1.5 eV": 47, "2 eV": 43, "3 eV": 29, "5 eV": 15}, "colour_CIELAB": {"L*": 85, "a*": -1, "b*": 2, "C*": 3}, "sunlight_absorbed_by_an_opaque_piece_percent": 33, "daylight_through_a_10_nm_film_percent": 9, "width_of_hyperbolic_range_eV": 0.0, "absorption_of_a_small_sphere_in_water_um2_per_um3": {"400 to 700 nm": 7.5, "700 to 1350 nm": 2.8}, "mean_interband_ε2_from_800_to_2500_nm": 62}, "structure": {"cell": {"a": 9.983, "b": 2.747, "c": 6.497, "beta": 105.03}, "sites": [["W", "4i", 0.186, 0, 0.1522], ["Ru", "4i", 0.1369, 0, 0.5272], ["Ru", "4i", 0.466, 0, 0.1939]], "relaxed_in": "r²SCAN", "starting_structure": "a calculated one from the Alexandria database"}, "ground_state": {"method": "r²SCAN", "program": "dft", "energy_above_hull_meV_per_atom": 62, "magnetic_order": "none"}, "notes_on_the_results": {"notes": ["The free electrons' plasma energy is 5.50 eV (6.6 along b, 5.1 at 27° from a and 4.6 at 42° from c). The plasmon is given for light polarised in the direction in which the crystal conducts best. That polarisation's ε₁ first rises through zero at 1.60 eV, but with an ε₂ of 46 that is too damped to count as a plasmon. The lowest zero that is sharp, or has little loss, is the plasmon at 10.82 eV.", "For light polarised in the direction in which the crystal conducts best, the ε₂ of the transitions between bands is already over 1 at 0.3 eV, the lowest energy that is looked at, so no onset is given. A clear window, in which it stays under 1 just above the plasmon, is looked for only where the plasmon lies under 5 eV.", "At 633 nm, by axis, ε is −7.3 + 44i at 37° from c, −2.9 + 48i along b and 13 + 39i at 53° from a. Depending on the polarisation, the reflectance runs from 61 to 68%, a contrast of 7 points.", "The absorption of a small sphere of it in water has no strong, clear peak between 0.5 and 5 eV, but rises to 31 μm² per μm³ by 5 eV. The sphere's plasmon needs ε₁ near −3.5 and a small ε₂.", "From 0.64 eV to 3.03 eV, ε₁ is negative for one polarisation and positive for another. But to count as hyperbolic it has to be larger in size than ε₂ in both, and no such range is 0.05 eV wide. Within that stretch it comes nearest at 2.21 eV, where ε is −10 + 39i at 27° from a and 10 + 40i at 42° from c."]}, "run_times": {"this_property": ["r²SCAN single point with independent-particle optics (6 atoms, 768 k-points, 58 empty bands): 38 min on 4 vCPUs (AMD EPYC)."]}}